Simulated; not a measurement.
{"series": "added F (1 for each (1×1) cell), on bare fcc (100) faces of the class: metal", "what_changes": "the material, and with it the slab's cell and thickness", "about": "These values are gathered from the members' own records, and the series may have further members that aren't given here. A pair of members is compared in the methods that have both. The methods disagree on it if two put it in opposite orders, each by more than any stated margin, and it's otherwise too close to tell if one is within that margin. Signs are counted likewise. A percentage is null where the mean size is within the margin. Agreement between methods doesn't show that they're right.", "quantities": [{"quantity": "the mean energy of 1/2 F₂(g) → F(surface), in eV", "methods_and_checks": ["r²SCAN+rVV10, on the lowest structures that a search on learned potentials and DFT's relaxations found. A mean or a change counts from the starting surface. RPBE and rev-vdW-DF2 are single points on the r²SCAN+rVV10 structures and lattice, and of those only rev-vdW-DF2 has dispersion. The cell keeps the untreated lattice, so a modified layer can be strained. Energies have no zero-point, thermal or spin–orbit terms, and none is a barrier. Against measurements, r²SCAN+rVV10 overbound atoms on metals by a mean 12% of their bonds (28% for halogens), where RPBE erred by 5%, and its shifts of levels were off by 38%. Both missed our marks."], "members": [{"member": "bare Ag(100), at 12.0 per nm²", "note": "Back bonds broken in the cell: 16. Added atoms that lie beneath a neighbour: 11. Atoms other than H, N, O, S and halogens that lie over 1.2 Å from the starting places that they best match: 4 Ag (up to 1.8 Å; 4 lifted by over 1.5 Å, and at most 1.8).", "r²SCAN+rVV10": -2.72, "RPBE": -2.04, "rev-vdW-DF2": -2.35}, {"member": "bare Al(100), at 12.6 per nm²", "note": "Back bonds broken in the cell: 32. Added atoms that lie beneath a neighbour: 4. Atoms other than H, N, O, S and halogens that lie over 1.2 Å from the starting places that they best match: 8 Al (up to 1.6 Å; 4 lifted by over 1.5 Å, and at most 1.6). With so many moved, another matching of the atoms could give far fewer broken and new bonds. New bonds among the surface's own atoms: 8 Al–Al.", "r²SCAN+rVV10": -4.89, "RPBE": -4.22, "rev-vdW-DF2": -4.62}, {"member": "bare Au(100), at 11.9 per nm²", "note": "Back bonds broken in the cell: 25. Added atoms that lie beneath a neighbour: 1. Atoms other than H, N, O, S and halogens that lie over 1.2 Å from the starting places that they best match: 4 Au (up to 1.9 Å; 4 lifted by over 1.5 Å, and at most 1.9). DFT also reached a lower structure, which doesn't count, as AuF₄ had come off it. The lowest that doesn't count lies 0.24 eV a cell below this one (under 1% of the first reaction's size).", "r²SCAN+rVV10": -1.92, "RPBE": -1.41, "rev-vdW-DF2": -1.7}, {"member": "bare Cu(100), at 15.8 per nm²", "note": "Back bonds broken in the cell: 19. Added atoms that lie beneath a neighbour: 7. Atoms other than H, N, O, S and halogens that lie over 1.2 Å from the starting places that they best match: 3 Cu (up to 2.8 Å; 3 lifted by over 1.5 Å, and at most 2.6).", "r²SCAN+rVV10": -3.0, "RPBE": -2.31, "rev-vdW-DF2": -2.62}, {"member": "bare Ir(100), at 13.6 per nm²", "note": "The added atoms lie on the surface, and break none of its back bonds.", "r²SCAN+rVV10": -2.72, "RPBE": -2.18, "rev-vdW-DF2": -2.51}, {"member": "bare Pd(100), at 13.2 per nm²", "note": "Back bonds broken in the cell: 16. Added atoms that lie beneath a neighbour: 0. Atoms other than H, N, O, S and halogens that lie over 1.2 Å from the starting places that they best match: 4 Pd (up to 1.5 Å; 4 lifted by over 1.5 Å, and at most 1.5). Its own record lists a doubt.", "r²SCAN+rVV10": -2.4, "RPBE": -1.71, "rev-vdW-DF2": -2.05}, {"member": "bare Rh(100), at 13.9 per nm²", "note": "The added atoms lie on the surface, and break none of its back bonds. Its own record lists a doubt.", "r²SCAN+rVV10": -2.79, "RPBE": -2.08, "rev-vdW-DF2": -2.48}], "agreement": {"margin": 0.03, "all methods": {"on_each_member's_sign": {"agree": 7, "disagree": 0}, "on_each_pair's_order": {"agree": 19, "disagree": 1, "too_close_to_tell": 1}}, "RPBE against r²SCAN+rVV10": {"on_each_member's_sign": {"agree": 7, "disagree": 0}, "on_each_pair's_order": {"agree": 19, "disagree": 1, "too_close_to_tell": 1}, "mean_difference": 0.641, "mean_absolute_difference_as_percent_of_the_mean_size": 22.0, "mean_absolute_difference_in_changes_between_members_as_percent_of_their_mean_size": 9.0}, "rev-vdW-DF2 against r²SCAN+rVV10": {"on_each_member's_sign": {"agree": 7, "disagree": 0}, "on_each_pair's_order": {"agree": 19, "disagree": 0, "too_close_to_tell": 2}, "mean_difference": 0.301, "mean_absolute_difference_as_percent_of_the_mean_size": 10.3, "mean_absolute_difference_in_changes_between_members_as_percent_of_their_mean_size": 8.7}}}, {"quantity": "the change of the work function, in eV", "methods_and_checks": [{"for": ["bare Ag(100), at 12.0 per nm²", "bare Al(100), at 12.6 per nm²", "bare Au(100), at 11.9 per nm²", "bare Cu(100), at 15.8 per nm²", "bare Pd(100), at 13.2 per nm²"], "about": "r²SCAN+rVV10, on the lowest structures that a search on learned potentials and DFT's relaxations found. A mean or a change counts from the starting surface. RPBE and rev-vdW-DF2 are single points on the r²SCAN+rVV10 structures and lattice, and of those only rev-vdW-DF2 has dispersion. The cell keeps the untreated lattice, so a modified layer can be strained. Energies have no zero-point, thermal or spin–orbit terms, and none is a barrier. Against measurements, r²SCAN+rVV10 overbound atoms on metals by a mean 12% of their bonds (28% for halogens), where RPBE erred by 5%, and its shifts of levels were off by 38%. Both missed our marks. A rebuilt layer's shift of levels depends on the structure that its search ended in, which all the methods share. In 76 such layers a second search moved it by a mean 22% (0.24 eV) in r²SCAN+rVV10, and by up to 2 eV, with a change of sign. It moved 78 plain overlayers' shifts by a mean 4%, and seven of those by 0.05 to 0.5 eV."}, {"for": ["bare Ir(100), at 13.6 per nm²", "bare Rh(100), at 13.9 per nm²"], "about": "r²SCAN+rVV10, on the lowest structures that a search on learned potentials and DFT's relaxations found. A mean or a change counts from the starting surface. RPBE and rev-vdW-DF2 are single points on the r²SCAN+rVV10 structures and lattice, and of those only rev-vdW-DF2 has dispersion. The cell keeps the untreated lattice, so a modified layer can be strained. Energies have no zero-point, thermal or spin–orbit terms, and none is a barrier. Against measurements, r²SCAN+rVV10 overbound atoms on metals by a mean 12% of their bonds (28% for halogens), where RPBE erred by 5%, and its shifts of levels were off by 38%. Both missed our marks."}], "members": [{"member": "bare Ag(100), at 12.0 per nm²", "r²SCAN+rVV10": 1.61, "RPBE": 1.54, "rev-vdW-DF2": 1.51}, {"member": "bare Al(100), at 12.6 per nm²", "r²SCAN+rVV10": -0.31, "RPBE": -0.26, "rev-vdW-DF2": -0.2}, {"member": "bare Au(100), at 11.9 per nm²", "r²SCAN+rVV10": 1.69, "RPBE": 1.62, "rev-vdW-DF2": 1.56}, {"member": "bare Cu(100), at 15.8 per nm²", "r²SCAN+rVV10": 1.88, "RPBE": 1.93, "rev-vdW-DF2": 1.99}, {"member": "bare Ir(100), at 13.6 per nm²", "r²SCAN+rVV10": 2.47, "RPBE": 2.29, "rev-vdW-DF2": 2.27}, {"member": "bare Pd(100), at 13.2 per nm²", "note": "Its own record lists a doubt.", "r²SCAN+rVV10": 1.82, "RPBE": 1.59, "rev-vdW-DF2": 1.51}, {"member": "bare Rh(100), at 13.9 per nm²", "note": "Its own record lists a doubt.", "r²SCAN+rVV10": 2.41, "RPBE": 2.2, "rev-vdW-DF2": 2.14}], "agreement": {"margin": 0.03, "all methods": {"on_each_member's_sign": {"agree": 7, "disagree": 0}, "on_each_pair's_order": {"agree": 19, "disagree": 1, "too_close_to_tell": 1}}, "RPBE against r²SCAN+rVV10": {"on_each_member's_sign": {"agree": 7, "disagree": 0}, "on_each_pair's_order": {"agree": 20, "disagree": 0, "too_close_to_tell": 1}, "mean_difference": -0.0943, "mean_absolute_difference_as_percent_of_the_mean_size": 7.1, "mean_absolute_difference_in_changes_between_members_as_percent_of_their_mean_size": 14.5}, "rev-vdW-DF2 against r²SCAN+rVV10": {"on_each_member's_sign": {"agree": 7, "disagree": 0}, "on_each_pair's_order": {"agree": 19, "disagree": 1, "too_close_to_tell": 1}, "mean_difference": -0.113, "mean_absolute_difference_as_percent_of_the_mean_size": 10.1, "mean_absolute_difference_in_changes_between_members_as_percent_of_their_mean_size": 20.9}}}]}